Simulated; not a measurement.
{"formula": "BiSbTe", "space_group": "Pnma", "property": "lattice thermal conductivity", "of": {"temperature_K": 600}, "method": {"name": "the phonons' Boltzmann equation with three-phonon, four-phonon and isotope scattering but none by electrons, and wave-like tunnelling between branches, on forces from r²SCAN+rVV10", "program": "The DFT code, phono3py 4.13 and FourPhonon 1.3, with our own scripts for the force constants", "known_error": "In our test of r²SCAN near 300 K on 7 crystals with such strongly damped phonons, it was typically a factor of 1.4 from the measured value, and mostly too low. None of those was a metal or a magnet, or held hydrogen."}, "notes": ["The crystal is taken as perfectly ordered, and any mixing of its elements on one kind of site, as in a solid solution, would usually lower the conductivity, and greatly if their masses differ widely.", "The conductivity is a mean over directions, for the perfect lattice as it is at 0 K, whether or not that survives to this temperature.", "The force constants were fitted to the forces in 118 randomly displaced supercells, without the long-range forces of Born charges, which need a gap.", "The strongest bonds set the cubic forces' share, which says little of a loosely held atom.", "The carriers' medians are weighted by the heat that each mode carries, and that of the free path needn't be the product of the other two. These medians follow whichever modes still carry the heat, so more scattering can raise them.", "The carriers' speed along a direction is only its part that way, and the figures that name no direction are of the mean.", "Branches are counted from the lowest at each wavevector.", "The phonons' mesh has 735 wavevectors, and a listed mode's share of the heat is that of all its equivalent wavevectors together. The modes nearest Γ also stand for the longer waves that the mesh misses, so their shares, and those of the lowest frequencies, depend on the mesh. The four-phonon rates are sampled at random, so the lifetime and share of a mode that is scattered mostly that way can be far off.", "Tunnelling between branches is in the conductivity, and is left out of the shares of the heat and of the medians.", "The heat capacity and the diffusivity too are the vibrations' alone.", "The supercells' electrons are smeared by 0.2 eV, which weakens any anomaly that comes from the Fermi surface.", "Wavevectors q are in the reciprocal axes of the conventional cell.", "The vibrations are calculated without spin–orbit coupling, which can shift them with such heavy atoms."], "caution": "Some of these results are doubtful; see the notes after them.", "structure": {"cell": {"a": 8.396, "b": 4.266, "c": 11.088}, "sites": [["Bi", "4c", 0.1492, 0.25, 0.2235], ["Sb", "4c", 0.1145, 0.25, 0.4924], ["Te", "4c", 0.085, 0.25, 0.8487]], "relaxed_in": "r²SCAN+rVV10", "starting_structure": "a calculated one from the Alexandria database"}, "values": {"conductivity_W_per_m_K": 0.58, "conductivity_by_axis_W_per_m_K": {"a": 0.46, "b": 0.98, "c": 0.31}, "isotopically_pure_conductivity_W_per_m_K": 0.59, "conductivity_in_100_nm_grains_W_per_m_K": 0.51, "conductivity_by_axis_within_one_100_nm_grain_W_per_m_K": {"a": 0.41, "b": 0.88, "c": 0.24}, "frequency_below_which_heat_is_carried_in_100_nm_grains_cm-1": {"50%": 36, "90%": 113}, "percent_of_heat_by_the_lowest_three_branches_in_100_nm_grains": 45, "lattice_thermal_diffusivity_mm2_per_s": 0.47, "isochoric_heat_capacity_MJ_per_m3_K": 1.25, "heat_carriers": {"median_free_path_nm": 5.6, "median_speed_km_per_s": 1.2, "median_lifetime_ps": 5.3, "percent_of_heat_capacity_that_carries_half_the_heat": 2.7}, "heat_carriers_along_the_best_direction": {"median_speed_km_per_s": 0.96, "median_lifetime_ps": 4.5, "percent_of_heat_capacity_that_carries_half_the_heat": 2.9}, "heat_carriers_along_the_worst_direction": {"median_speed_km_per_s": 0.86, "median_lifetime_ps": 12, "percent_of_heat_capacity_that_carries_half_the_heat": 0.26}, "frequency_below_which_heat_is_carried_cm-1": {"50%": 30, "90%": 109}, "percent_of_heat_by_frequency_cm-1": {"0 to 20": 34, "20 to 40": 27, "40 to 60": 19, "60 to 80": 5, "80 to 100": 1, "100 to 120": 9, "120 to 140": 2, "over 140": 4}, "percent_of_heat_by_branch": {"1": 20, "2": 17, "3": 15, "4": 4, "5": 4, "6": 3, "7 to 36": 38}, "modes_that_carry_the_most_heat": [{"branch": 3, "at": "q = (0, 1/15, 1/7)", "equivalent_wavevectors": 4, "frequency_cm-1": 19, "speed_km_per_s": 2.6, "lifetime_ps": 19, "percent_of_heat": 2.2}, {"branch": 2, "at": "q = (0, 0, 1/7)", "equivalent_wavevectors": 2, "frequency_cm-1": 6, "speed_km_per_s": 1.4, "lifetime_ps": 110, "percent_of_heat": 1.9}, {"branch": 1, "at": "q = (0, 1/15, 0)", "equivalent_wavevectors": 2, "frequency_cm-1": 8, "speed_km_per_s": 1.4, "lifetime_ps": 82, "percent_of_heat": 1.9}, {"branch": 3, "at": "q = (0, 0, 1/7)", "equivalent_wavevectors": 2, "frequency_cm-1": 9, "speed_km_per_s": 2.1, "lifetime_ps": 52, "percent_of_heat": 1.9}, {"branch": 3, "at": "q = (1/7, 0, 1/7)", "equivalent_wavevectors": 4, "frequency_cm-1": 16, "speed_km_per_s": 2.2, "lifetime_ps": 18, "percent_of_heat": 1.7}, {"branch": 1, "at": "q = (1/7, 1/15, 1/7)", "equivalent_wavevectors": 8, "frequency_cm-1": 12, "speed_km_per_s": 1.4, "lifetime_ps": 24, "percent_of_heat": 1.5}, {"branch": 3, "at": "q = (0, 1/15, 0)", "equivalent_wavevectors": 2, "frequency_cm-1": 16, "speed_km_per_s": 2.8, "lifetime_ps": 18, "percent_of_heat": 1.5}, {"branch": 2, "at": "q = (1/7, 1/15, 1/7)", "equivalent_wavevectors": 8, "frequency_cm-1": 13, "speed_km_per_s": 1.4, "lifetime_ps": 22, "percent_of_heat": 1.4}], "heat_capacity_weighted_anharmonic_linewidth_percent_of_frequency": 6.0, "that_linewidth_without_four_phonon_scattering_percent": 3.8, "cubic_forces_at_classical_thermal_displacements_percent_of_harmonic": 29, "four_phonon_percent_of_heat_carrying_phonons_scattering": 23, "tunnelling_percent_of_conductivity": 14}, "ground_state": {"method": "r²SCAN+rVV10", "program": "dft", "energy_above_hull_meV_per_atom": 64, "magnetic_order": "none"}, "notes_on_the_results": {"notes": ["In r²SCAN+rVV10 the crystal has no gap, or one of under 0.1 eV. Heat that electrons carry, which is most of a good metal's, is left out, and so is their scattering of phonons. In our test, InAs, InSb and black phosphorus, whose calculated gaps are under 0.1 eV, came within 13% of their measured conductivities. Cu, TiC and θ-TaN came within 15% of the lattice's part in published calculations that have that scattering, but W was 4 times as high. Al was about 2 to 3.5 times as high as published even without it. TiN, HfN, TaC and NbC, which were checked for their high values, were 4 to 9 times as high as published lattice parts.", "The conductivity would be 36% higher without four-phonon scattering, and 2% lower in the relaxation-time approximation.", "Our own correction for the longest sound waves, which phono3py's mesh samples poorly, gives 8% of the conductivity.", "The grains' walls are taken to scatter every phonon. The conductivity in grains includes 0.08 W/(m K) of tunnelling, which was calculated again with the walls' scattering added to the modes' widths. The values by axis within one grain include tunnelling.", "Tunnelling isn't calculated again for the mean values without four-phonon scattering and with one isotope of each element, but is held at 0.08 W/(m K).", "By the fitted force constants, the lowest optical mode at Γ is 24 cm⁻¹, moving the atoms mostly along a, with 69% of its kinetic energy on Bi and 27% on Te; and the lowest mode of the waves that double the cell, at q = (0, 0, 1/2), is 18 cm⁻¹, moving the atoms mostly along a, with 58% of its kinetic energy on Bi, 28% on Te and 14% on Sb. Under 40 cm⁻¹ the fit can be off by tens of cm⁻¹, and can hide a weak instability. A mode can be low because its atoms are heavy, so these shares needn't show which atom is held most loosely.", "At 600 K its phonons are strongly damped. Heat then also shifts their frequencies, which is left out, and can change the value by a third or more.", "A separate calculation of its harmonic spectrum, by frozen waves, found no imaginary mode at its own wavevectors.", "The remaining notes are on the crystal's structure and ground state.", "The ground state's bands, in r²SCAN+rVV10, touch or overlap only slightly, and that functional can close a real gap.", "Spin–orbit coupling takes the ground state's density of states at the Fermi level from 0.02 to 0.05 per eV per atom."]}, "run_times": {"this_property": ["Drawing of randomly displaced supercells: 1 s on 4 vCPUs (AMD EPYC).", "r²SCAN+rVV10 single point, 122 runs: from 15 s (36 atoms, 12 k-points) to 2.5 min (60 atoms, 32 k-points) on 16 vCPUs (AMD EPYC), summing to 86 min.", "phono3py and FourPhonon, phonon Boltzmann transport with three-phonon scattering and randomly sampled four-phonon processes, after a fit of force constants to given forces (12 atoms, 735 three-phonon q-points): 4.1 min on 16 vCPUs (AMD EPYC).", "Together these used 24 vCPU-hours."]}}